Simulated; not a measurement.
{"formula": "Sr3Ga2O6", "space_group": "I4/mmm", "property": "Seebeck coefficient against doping and temperature", "of": {"carriers": "electrons"}, "method": {"name": "Boltzmann equation at a constant relaxation time, on r²SCAN's bands with spin–orbit coupling", "program": "The DFT code and BoltzTraP2 26.3.1", "known_error": "In our only tests with gaps over 1 eV in r²SCAN, on three oxides and TiCoSb, whose gaps reach 2.2 eV, it fell short of all 14 measured coefficients, typically by a third. Our checks add no k-points between the lines that a note describes, so a value can occasionally be off by several times what they show, above all where many bands cross near an edge, as in a supercell."}, "notes": ["Each mass is that of one parabolic band with as many electrons and the same conductivity or Seebeck coefficient.", "The values without an axis are for grains of all orientations side by side.", "While one sign of carrier conducts, the coefficient depends on how the relaxation time changes with energy, and not on its length. The second set of values has scattering in proportion to the density of states, which in doped crystals missed measurements by more, nearly always falling short, and sometimes had the wrong sign.", "The highest power factor is sought among the dopings of 10¹⁷ to 10²¹ per cm³ that give the coefficient the carriers' own sign, and leave the Fermi level within 0.5 eV of the gap.", "Doping only moves the Fermi level in the static crystal's bands, which is crude at 10²¹ per cm³. Phonon drag and polarons are left out, and whether the crystal can be so doped or so heated isn't calculated.", "The remaining notes are on the crystal's structure and ground state.", "The gap in r²SCAN is typically 20 to 30% too narrow, by our tests."], "caution": "Some of these results are doubtful; see the notes after them.", "structure": {"cell": {"a": 3.851, "c": 20.169}, "sites": [["Sr", "2a", 0, 0, 0], ["Sr", "4e", 0, 0, 0.1816], ["Ga", "4e", 0, 0, 0.3962], ["O", "4e", 0, 0, 0.3037], ["O", "8g", 0, 0.5, 0.0845]], "relaxed_in": "r²SCAN", "starting_structure": "a calculated one from the Open Quantum Materials Database"}, "values": {"net_doping_per_cm3": [1e+18, 1e+19, 1e+20, 1e+21], "seebeck_coefficient_microvolt_per_K": {"300 K": [-386, -198, -67, null], "600 K": [-483, -289, -122, null], "900 K": [-539, -343, -162, null]}, "seebeck_coefficient_with_scattering_by_density_of_states_microvolt_per_K": {"300 K": [-334, -149, -28, null], "600 K": [-423, -229, -75, null], "900 K": [-481, -286, -117, null]}, "seebeck_coefficient_by_axis_microvolt_per_K": {"a": {"300 K": [-388, -200, -71, null], "600 K": [-488, -294, -128, null], "900 K": [-546, -350, -168, null]}, "c": {"300 K": [-373, -184, -32, null], "600 K": [-446, -249, -61, null], "900 K": [-480, -282, -86, null]}}, "conductivity_over_relaxation_time_1e18_per_ohm_m_s": {"300 K": [0.069, 0.68, 5.9, null], "600 K": [0.063, 0.62, 5.6, null], "900 K": [0.058, 0.58, 5.3, null]}, "conductivity_over_relaxation_time_by_axis_1e18_per_ohm_m_s": {"a": {"300 K": [0.087, 0.86, 7.9, null], "600 K": [0.083, 0.82, 7.7, null], "900 K": [0.078, 0.78, 7.4, null]}, "c": {"300 K": [0.031, 0.3, 1.9, null], "600 K": [0.024, 0.23, 1.5, null], "900 K": [0.018, 0.17, 1.2, null]}}, "undoped_seebeck_coefficient_microvolt_per_K": {"900 K": -564}, "undoped_seebeck_coefficient_with_scattering_by_density_of_states_microvolt_per_K": {"900 K": -962}, "undoped_seebeck_coefficient_by_axis_microvolt_per_K": {"a": {"900 K": -522}, "c": {"900 K": -1049}}, "undoped_conductivity_over_relaxation_time_1e18_per_ohm_m_s": {"900 K": 0.0001}, "undoped_conductivity_over_relaxation_time_by_axis_1e18_per_ohm_m_s": {"a": {"900 K": 0.00014}, "c": {"900 K": 2.4e-05}}, "undoped_carriers_of_each_sign_per_cm3": {"900 K": 1300000000000000.0}, "fermi_level_above_the_conduction_band_bottom_eV": {"300 K": [-0.05, 0.02, 0.16, null], "600 K": [-0.16, -0.03, 0.14, null], "900 K": [-0.29, -0.11, 0.11, null]}, "conductivity_mass_in_electron_masses": {"300 K": [0.41, 0.42, 0.48, null], "600 K": [0.45, 0.45, 0.5, null], "900 K": [0.49, 0.49, 0.53, null]}, "seebeck_mass_in_electron_masses": {"300 K": [0.43, 0.44, 0.49, null], "600 K": [0.46, 0.46, 0.49, null], "900 K": [0.48, 0.48, 0.49, null]}, "highest_power_factor_over_relaxation_time_1e10_W_per_m_K2_s": {"300 K": 3.0, "600 K": 8.4, "900 K": 14}, "doping_at_that_power_factor_per_cm3": {"300 K": 3e+19, "600 K": 8e+19, "900 K": 1e+20}, "seebeck_coefficient_at_that_power_factor_microvolt_per_K": {"300 K": -124, "600 K": -133, "900 K": -148}, "gap_of_these_bands_eV": 1.78}, "ground_state": {"method": "r²SCAN", "program": "dft", "energy_above_hull_meV_per_atom": 16, "magnetic_order": "none"}, "notes_on_the_results": {"notes": ["The bands have a gap of 1.78 eV, against a gap of 1.78 eV without spin–orbit coupling.", "Within 0.3 eV of their bottom, the conduction bands have minima at Γ (one valley).", "The sums count the calculated bands' states within 1.2 eV of the band edges, with BoltzTraP2's limit on the Fermi function's argument (fd._FD_XMAX) set to 60. For the second set, our script finds the mean squared velocity at each energy in bins of 0.005 meV, on up to eight randomly shifted k-meshes.", "BoltzTraP2 interpolated the bands from 394 k-points that symmetry leaves distinct, and misses further points near the edges by about 1 meV. The crystal's lattice planes lie up to 10.1 Å apart, so each k-point near a band edge was put on a line of 16 across the zone, at right angles to those planes. As a check, the sums were repeated with lines of half as many, and with a Fourier series that is smoother from one line to the next, each time with other random shifts. That changes the given tables of Seebeck coefficients and conductivities by 1% or less, with a coefficient's size taken as at least 86 μV/K and at most 500.", "The undoped values hang on the gap, and the coefficient above all on the assumption that electrons and holes have the same relaxation time. At 900 K they hold only for a perfect crystal, since a real one's defects can outnumber so few carriers. At 300 and 600 K so few carriers cross the gap that they aren't given.", "A null Seebeck coefficient at one doping is where the Fermi level would lie over 0.5 eV beyond the gap, which wasn't calculated."]}, "run_times": {"this_property": ["r²SCAN+SOC single point with band energies, 3 runs (11 atoms, 72 k-points): from 7 s (bands at 35 k-points) to 18 s (bands at 96 k-points) on 16 vCPUs (AMD EPYC), summing to 36 s.", "r²SCAN+SOC single point with band energies, 2 runs (11 atoms, 72 k-points, bands at 140 k-points): 76 s to 2.4 min each on 4 vCPUs (Intel Xeon).", "BoltzTraP2, band interpolation and Boltzmann transport, 3 runs (11 atoms, 7 bands): from 11 s (221 irreducible k-points) to 13 s (394 irreducible k-points) on 4 vCPUs (AMD EPYC), summing to 37 s.", "BoltzTraP2, band interpolation and search for valleys (11 atoms, 7 bands, 120 irreducible k-points): 3 s on 4 vCPUs (AMD EPYC).", "Together these used 27 vCPU-minutes."]}}